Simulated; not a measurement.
{"formula": "CaRu2Ga2C", "space_group": "P4/mmm", "property": "plasma frequency and Fermi velocity", "method": {"name": "r²SCAN", "program": "The DFT code and BoltzTraP2 26.3.1", "known_error": "In our tests on 28 metals, its plasma frequencies missed the measured ones by 13% in the median and were mostly too high, most of all in the magnets Fe and FeSn, at 1.7 and 2.6 times the measured."}, "notes": ["BoltzTraP2 interpolated the bands from 205 irreducible k-points. The sums over the Fermi surface are at 300 K, without spin–orbit coupling. The plasma frequency is Drude's, unscreened. All electrons are taken to have one mean free path λ, which isn't calculated. Correlations that make electrons heavier are left out."], "values": {"plasma_frequency_eV": 3.56, "rms_fermi_velocity_1e5_m_per_s": 5.83, "resistivity_times_mean_free_path_1e-16_ohm_m2": 23.4, "lowest_plasma_frequency_eV": 3.54, "highest_plasma_frequency_eV": 3.58, "resistivity_times_mean_free_path_along_best_axis_1e-16_ohm_m2": 22.0, "resistivity_times_mean_free_path_along_worst_axis_1e-16_ohm_m2": 26.7}, "structure": {"cell": {"a": 4.069, "c": 5.605}, "sites": [["Ca", "1a", 0, 0, 0], ["Ru", "2e", 0, 0.5, 0.5], ["Ga", "2h", 0.5, 0.5, 0.2214], ["C", "1b", 0, 0, 0.5]], "relaxed_in": "r²SCAN", "starting_structure": "a calculated one from the Alexandria database"}, "ground_state": {"method": "r²SCAN", "program": "dft", "energy_above_hull_meV_per_atom": 0, "magnetic_order": "none"}, "notes_on_the_results": {"notes": ["The plasma frequency is 3.58 eV in the ab plane and 3.54 along c, with a root mean square of 3.56. On their own k-mesh, these sums have 0.22 states per eV and atom at the Fermi level.", "The resistivity times λ is 22.0 × 10⁻¹⁶ Ω m² in the ab plane and 26.7 along c, with a harmonic mean of 23.4."]}, "run_times": {"this_property": ["r²SCAN single point with band energies, 3 runs (6 atoms, 490 k-points): from 9 s (bands at 90 k-points) to 17 s (bands at 320 k-points) on 4 vCPUs (AMD EPYC), summing to 38 s.", "BoltzTraP2, band interpolation and Boltzmann transport, 2 runs (6 atoms, 2 bands): 4 s (90 irreducible k-points) and 5 s (205 irreducible k-points) on 4 vCPUs (AMD EPYC).", "Together these used 3.1 vCPU-minutes."]}}